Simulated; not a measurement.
{"formula": "CsBePO4", "space_group": "Pnma", "property": "Bader charges", "method": {"name": "r²SCAN, with Bader's analysis of the density", "program": "our DFT code", "known_error": "In our tests on over 100 crystals, our DFT code's and VASP's mean charges of an element differed by 0.01 e in the median, and by about 0.3 e at most, in perchlorates, where our DFT code's match a calculation with all the electrons."}, "notes": ["A Bader charge is not an oxidation state: in a salt it's usually smaller, and in an alloy it also counts how the atoms share the space.", "Our own script averages the atoms' charges, and gives any maximum of the density on a bond between two like atoms of a non-metal or metalloid to those atoms.", "The remaining notes are on the crystal's structure and ground state.", "The gap in r²SCAN is typically 20 to 30% too narrow, by our tests."], "values": {"mean_charges_e": {"Cs": 0.9, "Be": 1.78, "P": 3.91, "O": -1.65}, "mean_basin_volumes_Å3": {"Cs": 33.3, "Be": 1.4, "P": 2.6, "O": 15.4}}, "structure": {"cell": {"a": 8.682, "b": 5.152, "c": 8.885}, "sites": [["Cs", "4c", 0.0069, 0.25, 0.1992], ["Be", "4c", 0.3243, 0.25, 0.911], ["P", "4c", 0.1841, 0.25, 0.583], ["O", "4c", 0.0093, 0.25, 0.5972], ["O", "4c", 0.2572, 0.25, 0.7394], ["O", "8d", 0.2394, 0.0077, 0.4973]], "relaxed_in": "r²SCAN", "starting_structure": "a measured one from the Crystallography Open Database"}, "ground_state": {"method": "r²SCAN", "program": "our DFT code", "energy_above_hull_meV_per_atom": 0, "magnetic_order": "none"}, "run_times": {"this_property": ["Our DFT code, r²SCAN single point with Bader charges (28 atoms, 90 k-points): 10 s on 16 vCPUs (AMD EPYC)."]}}